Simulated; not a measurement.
{"formula": "Ba5Sb4", "space_group": "Cmce", "property": "point defect", "of": {"defect": "Sn on Sb's site", "site": ["Sb", "8f", 0, 0.1129, 0.6127]}, "method": {"name": "r²SCAN+rVV10 supercell at one k-point, searched from several starting structures in PBEsol, corrected for its size, and set against HSE06's band edges", "program": "VASP 6.6.1, with our DFT code for the band edges and the permittivity, and pydefect 0.10.1 for the correction", "known_error": "Twenty-four acceptors' levels were 0.26 eV from measured ones on average, and mostly too deep, and localised holes were up to 0.8 eV too deep; formation energies were 0.5 eV off for Schottky and Frenkel pairs, nearly all in halides, and a like calculation of neutral oxygen vacancies was 0.8 eV off."}, "notes": ["Only the nearest neighbours are listed, so longer bonds may be left out."], "caution": "Some of these results are doubtful; see the notes after them.", "values": {"host_band_gap_eV": 0.73, "stable_charges": [0, -1], "further_charges_may_be_stable": true, "transition_levels": [{"charges": "0/-1", "above_valence_band_eV": 0.1, "below_conduction_band_eV": 0.63}], "formation_energy_with_fermi_level_at_valence_band_top_eV": {"0": 0.38, "-1": 0.48}, "formation_energy_with_fermi_level_in_mid_gap_eV": 0.11, "growth_for_these_energies": {"favours_the_defect": "most", "chemical_potentials_from_elements_at_0_K_eV": {"Sn": -0.59, "Sb": -1.52}, "in_equilibrium_with": ["solid Ba₃Sb₂ from our own calculations", "solid BaSn from the Materials Project"]}, "unpaired_electrons": {"0": 1, "-1": 0}}, "structure": {"cell": {"a": 17.788, "b": 9.055, "c": 9.102}, "sites": [["Ba", "4a", 0, 0, 0], ["Ba", "16g", 0.1462, 0.1697, 0.3342], ["Sb", "8d", 0.1987, 0, 0], ["Sb", "8f", 0, 0.1129, 0.6127]], "relaxed_in": "r²SCAN+rVV10", "starting_structure": "a measured one from the Crystallography Open Database"}, "ground_state": {"method": "r²SCAN+rVV10", "program": "our DFT code", "energy_above_hull_meV_per_atom": 0, "magnetic_order": "none"}, "notes_on_the_results": {"notes": ["Charges from +1 to −1 were calculated, in a supercell of 54 atoms whose images lie 12.8 Å apart. There, at one mean-value k-point, away from Γ, VASP relaxed nine defect structures with PBEsol, and then, with r²SCAN+rVV10, the best at each charge that the defect held. A relaxation stops, often at its first step in the second functional, once it is predicted to gain under 4 meV more in the first or 8 meV in the second, and that gain is counted. One that runs out of steps may have up to 50 meV left. The size correction (after Kumagai and Oba) uses a static permittivity of 18 to 20 by axis. Of two sites it is on the one that is lowest at a charge of −1, by 0.87 eV in PBEsol. Its other charges were started only there, and on another site its levels may differ.", "Aligned by the mean electrostatic potential, HSE06's valence-band top lies 0.17 eV below r²SCAN+rVV10's, and its conduction-band bottom 0.14 eV above r²SCAN+rVV10's, whose gap is 0.42 eV with the supercell's settings. These values leave out spin–orbit coupling, which narrows the ground state's gap by 0.02 eV. Unless it is said below, a deep level stays put while those edges move, so its depth changes by that edge's shift.", "At the level (0/−1) the hole is localised on a single Sn (one with 1 Sb neighbour), though it is at the point of spreading. Its energy is taken from the orbital that it empties, in the distorted cell with that orbital filled, since r²SCAN would spread it out, and moves with the valence-band top from r²SCAN to HSE06. In our tests holes that spread this far over their neighbours came out 0.2 to 0.3 eV too deep in a cell of the usual size. So this acceptor may really be shallow. It isn't known whether the defect can turn positive, since no starting structure put a second hole into the first one's distortion.", "At a charge of −1, it has 1 Sb at 2.95 Å, where Sb had 1 Sb at 2.90 Å. At a charge of 0 the defect has the localised hole. 41% of its orbital is on one Sn, with 7% on one Sb nearby. The Sn's bond to Sb, of 2.95 Å, shortens by 0.07 Å.", "These further numbers aren't settled. The distortion that traps the hole costs 0.16 eV, so that its light would peak at 0.47 eV.", "Whether the perfect crystal traps a hole as deeply isn't known.", "With the Fermi level less than 0.25 eV below the conduction-band bottom its energy is below zero, so it would form until it had pushed the Fermi level back.", "The remaining notes are on the crystal's structure and ground state.", "In r²SCAN+rVV10, a gap as narrow as this crystal's is often half the real one, or less."]}, "run_times": {"this_property": ["Our DFT code, r²SCAN single point, 2 runs (18 atoms): 23 s (3×3×3 k-mesh) and 34 s (72 k-points) on 4 vCPUs (Intel Xeon).", "Our DFT code, r²SCAN single point with band energies, 2 runs (18 atoms, 36 k-points): 17 s (bands at 52 k-points) and 17 s (bands at 46 k-points) on 16 vCPUs (AMD EPYC).", "Our DFT code, r²SCAN single point with band energies, 2 runs (18 atoms, 36 k-points): 26 s (bands at 7 k-points) and 2.1 min (bands at 33 k-points) on 4 vCPUs (Intel Xeon).", "Our DFT code, HSE06 single point with band energies (18 atoms, 3×3×3 k-mesh, bands at 5 k-points): 6.2 min on 32 vCPUs (AMD EPYC).", "Our DFT code, r²SCAN single point with band energies (18 atoms, 36 k-points, bands at 4 k-points): 33 s on 4 vCPUs (AMD EPYC).", "Our DFT code, r²SCAN DFPT Γ-point phonons, permittivity and Born charges with their ground state (18 atoms, 36 k-points, further k-points of its own for the field's response): 2.6 min on 16 vCPUs (AMD EPYC).", "pydefect, finite-size charge corrections, 16 runs: 2 to 4 s each on 4 vCPUs (AMD EPYC), summing to 37 s.", "Its runs, timed or not, include those on the perfect crystal, and any on an element, but not those behind its hull of competing phases."]}}